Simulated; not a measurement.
{"property": "migration barrier, by several methods", "host": "ZnS", "host_structure": "zinc-blende", "defect": "interstitial Ta", "charge": 4, "unpaired_electrons": 1, "definition": "The highest point of the lowest path that was found on which the guest can travel without end in at least one direction, counted from the defect's lowest form (a form is a relaxed local minimum), at a fixed charge and spin. As for diffusion in equilibrium, the path needn't pass through that form, though a guest that starts there has to get out of it first. The guest may take a host atom's site while that atom stays beside it (within 3.3 Å for the lowest form, unless the path has a lower one, and about 4.7 Å on the way, or 0.3 Å more in the larger cell). It leaves out the energy to form the defect, and any trapping at others. That path is r²SCAN's, for travel in all three dimensions. A rough first look in r²SCAN tried the charges +4, +3, +2, +1 and 0. This one was taken as the lowest of those over part of the gap. It needn't be the stable one at a given Fermi level.", "in_every_method": "The structures are r²SCAN's, in fixed supercells on the host's r²SCAN lattice, and the other methods' values are at those. A method shares the doubts of those that it builds on. There is no zero-point, thermal or spin–orbit term, and the two functionals have no added dispersion term. The number of unpaired electrons is held. A charged cell has a uniform background, and no correction, which would nearly cancel in a barrier.", "check_against_measurements": "Only the two functionals were set against measurements of anything like this defect. The search can miss a lower form or path, which no later method would mend, and a measured barrier can include trapping or be along a harder direction.", "methods": [{"method": "r²SCAN", "program": "dft", "how": "Plane-wave PAW DFT, on the host's r²SCAN lattice, with the supercell fixed and all atoms free. Forms were relaxed from many starts and joined by climbing-image elastic bands, in r²SCAN at 420 eV, in 64 sites with 2×2×2 k-points. The search then went on from its low forms and hops in 216 sites with one mean-value k-point. In all it took 110 relaxations and 60 bands in r²SCAN. r²SCAN's barrier is from single points on the deciding structures, at 520 eV with 2×2×2 k-points. Those runs were made earlier, and aren't among the times below.", "known_error": "It missed 10 loosely measured barriers of interstitials, most in nitrides, by 0.43 eV on average (at worst 1.15 too low).", "doubts": ["Some of these results are doubtful; see the notes after them."], "barrier_eV": 1.05, "notes_on_the_results": {"doubts": ["In r²SCAN a form with the displaced host atom further from the guest, or the host further rearranged, lies up to 0.2 eV below the lowest compact form. It isn't the zero here, so the barrier may be too low by that much, or the defect may break up before it travels."]}}, {"method": "HSE06", "program": "dft", "how": "r²SCAN's value, plus the change from r²SCAN to HSE06 in self-consistent single points, in 64 sites at 520 eV with 2×2×2 k-points.", "known_error": "With its own structures it did about as well as r²SCAN on those.", "doubts": ["Some of these results are doubtful; see the notes after them."], "barrier_eV": 1.04, "notes_on_the_results": {"doubts": ["r²SCAN's value in the smaller cell, where this and the later corrections are taken, differs from the larger cell's by 0.21 eV."]}}, {"method": "RPA+ on r²SCAN's orbitals", "program": "dft", "how": "r²SCAN's value, plus the change from r²SCAN to exact exchange with random-phase correlation and a local short-range correction, evaluated once on r²SCAN's orbitals. That is for the whole cell of 64 sites at 500 eV, without the cores' correlation, at the one k-point (½, ½, 0).", "known_error": "It wasn't checked on this sort of defect, and was no nearer than r²SCAN to other guests' measured barriers. Another k-point moved its change by up to 0.24 eV in a test with a small gap, and by 0.03 or less in four others.", "barrier_eV": 0.99, "each_run_with_its_scf": ["22.7 minutes on 32 vCPUs, with 23 GiB", "19.6 minutes on 32 vCPUs, with 23 GiB"]}, {"method": "RPA+ on HSE06's orbitals", "program": "dft", "how": "HSE06's value, plus the change from HSE06 to exact exchange with random-phase correlation and a local short-range correction, evaluated once on HSE06's orbitals. That is for the whole cell of 64 sites at 500 eV, without the cores' correlation, at the one k-point (½, ½, 0).", "known_error": "It wasn't checked on this sort of defect, and was no nearer than r²SCAN to other guests' measured barriers. Other k-points moved its change by up to 0.05 eV in five hops in Si and Ge.", "barrier_eV": 1.01, "each_run_with_its_scf": ["28.6 minutes on 32 vCPUs, with 34 GiB", "28.9 minutes on 32 vCPUs, with 33 GiB"]}, {"method": "CCSD(T) embedded in RPA+", "program": "dft", "how": "The value in RPA+ on HSE06's orbitals, plus the change when coupled cluster with singles, doubles and perturbative triples replaces it for 41 electrons on and around 1 Ta and 4 S, in the same cell and at the same k-point. It keeps about 8 to 11 virtual natural orbitals for each occupied one, with an MP2 correction for more. The rest of the crystal stays in RPA+.", "known_error": "It wasn't checked on this sort of defect, and was no nearer than r²SCAN to other guests' measured barriers. A larger region or more virtual orbitals moved it by up to 0.03 eV in five simple closed-shell hops.", "barrier_eV": 1.04, "each_run_with_its_scf_and_rpa": ["57.8 minutes on 32 vCPUs, with 41 GiB", "59.4 minutes on 32 vCPUs, with 40 GiB"]}], "warnings_in_those_runs": {"correlation_precision": "With these settings, the correlated method runs partly below double precision."}, "structures": {"about": "r²SCAN's places in the smaller cell, in Å, of the atoms near the change, at the minimum and then at the saddle, where like atoms are paired by nearness. The saddle needn't lie beside the minimum, so the arrows needn't show a single hop, and an atom's periodic image may be nearer to the guest than the place that is shown. A star marks CCSD(T)'s region.", "unit_cell_ang": [[5.389, 0.0, 0.0], [0.0, 5.389, 0.0], [0.0, 0.0, 5.389]], "supercell_ang": [[0.0, -10.778, 0.0], [-10.778, 0.0, 0.0], [0.0, 0.0, -10.778]], "atoms": ["Ta* 0.00 0.00 0.00 → -0.48 -0.48 -0.91", "S* 1.39 -1.39 -1.24 → 1.58 -1.46 -1.30", "S* -1.39 1.38 -1.24 → -1.46 1.58 -1.30", "S* -1.36 -1.36 1.39 → -1.35 -1.35 1.19", "S* 1.36 1.36 1.39 → 1.25 1.25 1.30", "S -1.37 -1.37 -3.91 → -1.17 -1.17 -3.34", "Zn -0.01 -0.01 2.83 → -0.06 -0.06 2.63", "Zn -0.07 -2.78 -2.64 → 0.11 -2.99 -2.55", "Zn -2.78 -0.07 -2.64 → -2.98 0.11 -2.55"]}, "run_times": ["r²SCAN single point, in the DFT code, 2 runs (65 atoms): 33 s each on 16 vCPUs (AMD EPYC).", "HSE06 single point, in the DFT code, 2 runs (65 atoms): 210 to 217 s each on 16 vCPUs (AMD EPYC).", "RPA+ single point on r²SCAN's orbitals, in the DFT code, 2 runs (65 atoms): 1,177 to 1,364 s each on 32 vCPUs (AMD EPYC).", "RPA+ single point on HSE06's orbitals, in the DFT code, 2 runs (65 atoms): 1,718 to 1,733 s each on 32 vCPUs (AMD EPYC).", "CCSD(T) within RPA+ single point on HSE06's orbitals, in the DFT code, 2 runs (65 atoms): 3,471 to 3,562 s each on 32 vCPUs (AMD EPYC)."]}